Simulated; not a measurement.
{"material": "amorphous Zn₀.₇Be₀.₃O₀.₆₁N₀.₂₆ on Ge", "family": "amorphous insulators on silicon, germanium and other cubic channels", "design": {"channel": "Ge", "host": "Zn", "guest": "Be", "share": 0.3, "nitrogen": 0.3}, "what": "one periodic stack of amorphous Zn₀.₇Be₀.₃O₀.₆₁N₀.₂₆ and Ge(001), with two interfaces", "formula": "Be30Zn70Ge88N30O71", "method": "A stack is periodic, with two abrupt interfaces on Ge(001), and has no native oxide, interlayer, hydrogen or fixed charge. The insulator has just enough extra anions to take the electrons of the faces' cut bonds. The insulator was melted and quenched between the faces by the learned potential PET-MAD, with every mass set to 25 u, under restraints that keep the channel whole, its back bonds free of anions, the anions apart and the film unpolarised. Then r²SCAN relaxed it for up to about eight steps at one k-point, with the channel's inner planes held, and lined up the two sides by the potentials at their atoms. The insulator's edges are medians over 6 cells of the glass alone, which PET-MAD quenched and r²SCAN relaxed. They are from PBE0 with 1/ε∞ of exact exchange, in one snapshot of PET-MAD's zero-point and 300 K vibrations. The channel's edges are HSE06's at r²SCAN's lattice, with the valence edge raised as spin–orbit coupling raises r²SCAN's. The code is our DFT code, but for the channel's lattice and spin–orbit shift and the glass's ε∞, which are VASP's.", "check_against_measurements": {"summary": "This method failed its check, against internal photoemission from one group on 12 channels and photoemission from seven groups on silicon. Between channels, a change in the insulator's conduction edge over the channel's valence edge was 0.68 eV off (root mean square), where 0.5 was allowed and predicting no change gives 0.70. A change of insulator was 0.69 eV off for electrons, against 0.64, and 0.87 for holes, against 0.92. Without silica, both were about twice as far off as predicting no change. Against internal photoemission, the conduction edges of insulators other than silica lay 0.5 eV too low on silicon, on average, and 0.5 eV too high on germanium. Barriers for holes were 0.7 eV too high on average, and Al₂O₃'s and HfO₂'s on silicon 0.9 to 2.3 eV too high. Nine of the alloy channels weren't compared, SiGe among them. The channel's gap, which the barrier for electrons subtracts, is unchecked, as are the density, the permittivity and the bonds.", "properties": {}}, "caveats": ["The potential feels no long-range field, and it sets where the ions near the interface end up, and so the interface's dipole. Melting eight pairs again in r²SCAN moved their mean barriers by up to 0.7 eV, and the standard errors leave that out.", "A stack has a gap if r²SCAN gives it over 0.3 eV at its one k-point. The others are averaged in, and the mean is unsound if they are the majority.", "By our own rule, a cell is partly crystallised if its cations' strongest Bragg peak is over half a perfect crystal's. Glassy ones have 0.15 to 0.4 of it, and some lie between.", "The hybrid's gaps of these glasses can miss those of real films by about 2 eV either way. Silica's is 9.9 eV against a measured 8.9 (Afanas'ev and Stesmans, 2000)."], "this_stack": {"electron_barrier_ev": null, "hole_barrier_ev": null, "r2scan_gap_at_one_k_point_ev": 0.02}, "mean_of_all_stacks": {"electron_barrier_ev": null, "hole_barrier_ev": null, "percent_with_a_gap": 40.0}, "partly_crystallised": false, "strongest_bragg_peak_of_the_cations": 0.119, "mean_atom_of_the_channel_faces": {"bonds_to_insulator_anions": 1.75, "bonds_to_insulator_cations": 0.125, "bonds_along_the_face": 0.25, "share_with_under_four_bonds": 0.062}, "largest_force_left_ev_angstrom": 0.164, "quench_ps": 15.6, "structure_from_learned_potential": {"lattice_angstrom": [[11.361, 0.0, 0.0], [0.0, 11.361, 0.0], [0.0, 0.0, 35.396]], "sites_fractional": [["Ge", 0.9534, 0.9655, 0.3962], ["Ge", 0.2676, 0.2831, 0.4052], ["Ge", 0.9901, 0.4685, 0.4032], ["Ge", 0.2514, 0.7941, 0.4037], ["Ge", 0.4922, 0.9919, 0.4028], ["Ge", 0.7403, 0.2945, 0.4093], ["Ge", 0.4762, 0.4952, 0.3967], ["Ge", 0.7869, 0.8054, 0.4023], ["Ge", 0.1256, 0.3688, 0.3596], ["Ge", 0.3757, 0.135, 0.3644], ["Ge", 0.1181, 0.888, 0.3579], ["Ge", 0.3618, 0.6411, 0.3629], ["Ge", 0.6167, 0.3834, 0.359], ["Ge", 0.8564, 0.1374, 0.3673], ["Ge", 0.6279, 0.8774, 0.3612], ["Ge", 0.8782, 0.6308, 0.3682], ["Ge", 0.9944, 0.2443, 0.3227], ["Ge", 0.2538, 0.0095, 0.3216], ["Ge", 0.0009, 0.7457, 0.3221], ["Ge", 0.2467, 0.5049, 0.3219], ["Ge", 0.5009, 0.2475, 0.321], ["Ge", 0.7487, 0.0074, 0.3219], ["Ge", 0.4991, 0.7505, 0.3221], ["Ge", 0.754, 0.5071, 0.3233], ["Ge", 0.125, 0.125, 0.2808], ["Ge", 0.375, 0.375, 0.2808], ["Ge", 0.125, 0.625, 0.2808], ["Ge", 0.375, 0.875, 0.2808], ["Ge", 0.625, 0.125, 0.2808], ["Ge", 0.875, 0.375, 0.2808], ["Ge", 0.625, 0.625, 0.2808], ["Ge", 0.875, 0.875, 0.2808], ["Ge", 0.0, 0.0, 0.2407], ["Ge", 0.25, 0.25, 0.2407], ["Ge", 0.0, 0.5, 0.2407], ["Ge", 0.25, 0.75, 0.2407], ["Ge", 0.5, 0.0, 0.2407], ["Ge", 0.75, 0.25, 0.2407], ["Ge", 0.5, 0.5, 0.2407], ["Ge", 0.75, 0.75, 0.2407], ["Ge", 0.125, 0.375, 0.2006], ["Ge", 0.375, 0.125, 0.2006], ["Ge", 0.125, 0.875, 0.2006], ["Ge", 0.375, 0.625, 0.2006], ["Ge", 0.625, 0.375, 0.2006], ["Ge", 0.875, 0.125, 0.2006], ["Ge", 0.625, 0.875, 0.2006], ["Ge", 0.875, 0.625, 0.2006], ["Ge", 0.0, 0.25, 0.1605], ["Ge", 0.25, 0.0, 0.1605], ["Ge", 0.0, 0.75, 0.1605], ["Ge", 0.25, 0.5, 0.1605], ["Ge", 0.5, 0.25, 0.1605], ["Ge", 0.75, 0.0, 0.1605], ["Ge", 0.5, 0.75, 0.1605], ["Ge", 0.75, 0.5, 0.1605], ["Ge", 0.125, 0.125, 0.1204], ["Ge", 0.375, 0.375, 0.1204], ["Ge", 0.125, 0.625, 0.1204], ["Ge", 0.375, 0.875, 0.1204], ["Ge", 0.625, 0.125, 0.1204], ["Ge", 0.875, 0.375, 0.1204], ["Ge", 0.625, 0.625, 0.1204], ["Ge", 0.875, 0.875, 0.1204], ["Ge", 0.0058, 0.9965, 0.0815], ["Ge", 0.2563, 0.2446, 0.0799], ["Ge", 0.0079, 0.4958, 0.0778], ["Ge", 0.2585, 0.7409, 0.0796], ["Ge", 0.509, 0.9968, 0.0771], ["Ge", 0.7529, 0.2452, 0.0794], ["Ge", 0.5035, 0.4974, 0.0817], ["Ge", 0.7573, 0.7444, 0.0792], ["Ge", 0.1422, 0.3721, 0.0376], ["Ge", 0.3882, 0.1309, 0.0374], ["Ge", 0.1267, 0.8635, 0.0434], ["Ge", 0.3924, 0.6212, 0.0388], ["Ge", 0.6187, 0.3677, 0.0418], ["Ge", 0.8901, 0.1257, 0.0412], ["Ge", 0.6437, 0.8726, 0.0369], ["Ge", 0.881, 0.6178, 0.0376], ["Ge", 0.0404, 0.2199, 0.9995], ["Ge", 0.2487, 0.9966, 0.0057], ["Ge", 0.9884, 0.768, 0.999], ["Ge", 0.3003, 0.4665, 0.9992], ["Ge", 0.4641, 0.3003, 0.9957], ["Ge", 0.7941, 0.9867, 0.9989], ["Ge", 0.5517, 0.7134, 0.9989], ["Ge", 0.7449, 0.4877, 0.002], ["Zn", 0.8386, 0.3401, 0.4844], ["Zn", 0.3158, 0.4925, 0.4653], ["Zn", 0.2439, 0.7249, 0.8798], ["Zn", 0.96, 0.9415, 0.5244], ["Be", 0.9153, 0.023, 0.75], ["Be", 0.8325, 0.3349, 0.6723], ["Be", 0.9948, 0.824, 0.7897], ["O", 0.9495, 0.8386, 0.5733], ["O", 0.0067, 0.173, 0.8436], ["Be", 0.92, 0.5406, 0.5384], ["Zn", 0.1286, 0.8688, 0.7385], ["N", 0.5278, 0.901, 0.5672], ["N", 0.6821, 0.292, 0.459], ["Zn", 0.6041, 0.4472, 0.4686], ["Zn", 0.0896, 0.1213, 0.4712], ["Zn", 0.1891, 0.4186, 0.7603], ["O", 0.479, 0.7757, 0.9593], ["O", 0.0994, 0.4218, 0.574], ["N", 0.9794, 0.6837, 0.7974], ["Zn", 0.0097, 0.3125, 0.5444], ["Zn", 0.6862, 0.0221, 0.8037], ["Zn", 0.0041, 0.6582, 0.7419], ["Be", 0.2542, 0.3366, 0.6963], ["N", 0.3388, 0.9228, 0.505], ["Be", 0.4155, 0.9564, 0.5431], ["Zn", 0.1154, 0.6082, 0.8169], ["N", 0.6007, 0.5671, 0.6833], ["O", 0.6925, 0.1564, 0.8871], ["Be", 0.452, 0.1328, 0.9364], ["Zn", 0.6886, 0.1266, 0.6301], ["O", 0.3202, 0.1507, 0.9262], ["O", 0.5239, 0.1206, 0.6411], ["O", 0.0245, 0.9846, 0.4415], ["O", 0.1078, 0.7421, 0.6216], ["O", 0.745, 0.0823, 0.9623], ["Be", 0.9994, 0.4083, 0.6554], ["O", 0.1974, 0.2747, 0.7304], ["Be", 0.0773, 0.823, 0.587], ["Zn", 0.2974, 0.7625, 0.6015], ["Zn", 0.5201, 0.8542, 0.7893], ["O", 0.1869, 0.8769, 0.5669], ["N", 0.2815, 0.6084, 0.502], ["Be", 0.2337, 0.8351, 0.8079], ["O", 0.9063, 0.6034, 0.5799], ["O", 0.3538, 0.0667, 0.5657], ["Be", 0.8751, 0.7288, 0.5649], ["Be", 0.6815, 0.5271, 0.8655], ["Zn", 0.1813, 0.508, 0.5339], ["N", 0.3709, 0.3999, 0.4236], ["Be", 0.2304, 0.0522, 0.9336], ["Zn", 0.4687, 0.4878, 0.5907], ["N", 0.3735, 0.349, 0.5899], ["N", 0.6028, 0.1666, 0.7219], ["O", 0.5799, 0.2758, 0.7995], ["Zn", 0.6758, 0.9038, 0.5457], ["O", 0.7103, 0.7401, 0.6225], ["Zn", 0.7732, 0.1713, 0.7289], ["O", 0.2863, 0.9464, 0.959], ["Zn", 0.7162, 0.5414, 0.9318], ["Zn", 0.4622, 0.4827, 0.7039], ["Be", 0.2138, 0.9554, 0.5288], ["O", 0.4075, 0.233, 0.4981], ["O", 0.7106, 0.2763, 0.6571], ["O", 0.8629, 0.2497, 0.5611], ["Zn", 0.9593, 0.5544, 0.8959], ["Zn", 0.0671, 0.0552, 0.8125], ["O", 0.8698, 0.3805, 0.4227], ["O", 0.9255, 0.8791, 0.7528], ["Zn", 0.223, 0.0226, 0.5997], ["N", 0.6504, 0.6025, 0.9799], ["O", 0.8754, 0.0483, 0.7023], ["Zn", 0.2877, 0.329, 0.8295], ["N", 0.4194, 0.6524, 0.586], ["O", 0.0277, 0.5745, 0.5176], ["N", 0.8016, 0.5981, 0.8872], ["Zn", 0.6609, 0.0176, 0.9181], ["Zn", 0.8257, 0.7782, 0.4907], ["O", 0.9964, 0.2534, 0.9533], ["Be", 0.9382, 0.3794, 0.942], ["O", 0.9884, 0.8056, 0.4893], ["Be", 0.2879, 0.271, 0.4821], ["Zn", 0.7573, 0.7498, 0.8891], ["N", 0.1661, 0.7692, 0.4456], ["O", 0.3341, 0.9114, 0.63], ["O", 0.2515, 0.5257, 0.9554], ["O", 0.9439, 0.3573, 0.8917], ["Zn", 0.6794, 0.5703, 0.5415], ["Zn", 0.052, 0.5795, 0.607], ["N", 0.1103, 0.8994, 0.7985], ["O", 0.5539, 0.4036, 0.7479], ["Zn", 0.4779, 0.9974, 0.6085], ["Zn", 0.2226, 0.3901, 0.6123], ["O", 0.1433, 0.4296, 0.8133], ["Zn", 0.4861, 0.683, 0.913], ["O", 0.1049, 0.0282, 0.5168], ["O", 0.0825, 0.7194, 0.9639], ["O", 0.383, 0.8164, 0.8983], ["O", 0.2724, 0.1718, 0.8041], ["Zn", 0.8445, 0.5928, 0.806], ["O", 0.06, 0.4909, 0.7327], ["Zn", 0.7803, 0.5719, 0.6205], ["Zn", 0.6107, 0.6773, 0.4596], ["Zn", 0.3801, 0.2355, 0.5512], ["N", 0.2541, 0.9804, 0.7255], ["N", 0.2489, 0.7036, 0.8261], ["Be", 0.581, 0.2649, 0.7533], ["N", 0.8149, 0.0412, 0.6121], ["O", 0.8188, 0.4618, 0.5245], ["O", 0.6847, 0.7919, 0.7924], ["Zn", 0.1709, 0.44, 0.913], ["Zn", 0.9135, 0.4352, 0.7492], ["N", 0.1052, 0.7318, 0.7031], ["O", 0.3984, 0.4505, 0.8072], ["O", 0.2952, 0.4652, 0.708], ["O", 0.9287, 0.8457, 0.664], ["Zn", 0.7565, 0.3643, 0.5733], ["N", 0.5957, 0.5522, 0.4232], ["Zn", 0.6848, 0.9706, 0.4717], ["N", 0.9048, 0.8903, 0.9757], ["N", 0.1964, 0.2317, 0.4476], ["Zn", 0.3854, 0.6112, 0.8207], ["Be", 0.4053, 0.9542, 0.4667], ["Zn", 0.3882, 0.0617, 0.8118], ["O", 0.4978, 0.3374, 0.6727], ["O", 0.0264, 0.1134, 0.7567], ["O", 0.7639, 0.7317, 0.5399], ["O", 0.2047, 0.3062, 0.8845], ["O", 0.9998, 0.2811, 0.4902], ["O", 0.874, 0.408, 0.8023], ["Zn", 0.8174, 0.0896, 0.5596], ["Be", 0.0449, 0.7755, 0.6642], ["Zn", 0.007, 0.3328, 0.8286], ["N", 0.5305, 0.0272, 0.4529], ["O", 0.1375, 0.0981, 0.9879], ["Be", 0.5023, 0.3939, 0.7886], ["Zn", 0.2881, 0.9545, 0.6769], ["Zn", 0.4268, 0.6218, 0.5311], ["O", 0.1303, 0.6099, 0.8985], ["Zn", 0.2834, 0.7715, 0.4911], ["Zn", 0.5579, 0.7488, 0.5941], ["N", 0.6514, 0.4789, 0.5916], ["Zn", 0.7154, 0.3723, 0.8136], ["Zn", 0.5345, 0.3699, 0.9023], ["N", 0.719, 0.8053, 0.4499], ["N", 0.992, 0.2661, 0.666], ["O", 0.0778, 0.476, 0.4451], ["O", 0.4965, 0.0069, 0.934], ["N", 0.7914, 0.3987, 0.9595], ["Zn", 0.0094, 0.9668, 0.9436], ["Be", 0.4137, 0.8934, 0.9398], ["Zn", 0.5621, 0.1778, 0.8506], ["O", 0.8722, 0.4572, 0.6509], ["Be", 0.1215, 0.209, 0.6507], ["O", 0.5122, 0.7236, 0.8314], ["Zn", 0.6016, 0.9986, 0.7185], ["O", 0.3462, 0.9, 0.7921], ["O", 0.8126, 0.3419, 0.7182], ["O", 0.4272, 0.2725, 0.8704], ["O", 0.6639, 0.8724, 0.8911], ["N", 0.5258, 0.2591, 0.9492], ["O", 0.4868, 0.8947, 0.7363], ["Zn", 0.6588, 0.7228, 0.6783], ["Zn", 0.2118, 0.1198, 0.7538], ["Be", 0.3188, 0.2402, 0.8947], ["Zn", 0.7836, 0.7751, 0.7497], ["Zn", 0.4126, 0.2543, 0.6338], ["O", 0.0236, 0.4893, 0.9455], ["Zn", 0.1702, 0.5779, 0.6934], ["O", 0.113, 0.4848, 0.6472], ["Zn", 0.934, 0.1057, 0.6467], ["Be", 0.1088, 0.3498, 0.4699], ["O", 0.3724, 0.8953, 0.4239], ["Zn", 0.8259, 0.8747, 0.6208], ["O", 0.2424, 0.2726, 0.6572], ["Be", 0.8539, 0.9134, 0.6945], ["O", 0.1106, 0.09, 0.631], ["O", 0.1108, 0.042, 0.913], ["Zn", 0.7005, 0.2506, 0.9562], ["Zn", 0.0263, 0.2233, 0.717], ["Zn", 0.511, 0.8785, 0.8643], ["Zn", 0.0932, 0.6359, 0.473], ["Zn", 0.0596, 0.2007, 0.8954], ["Zn", 0.6973, 0.4979, 0.7226], ["O", 0.7212, 0.8638, 0.7027], ["N", 0.7889, 0.9875, 0.5158], ["Zn", 0.8047, 0.2745, 0.8834], ["N", 0.5642, 0.5769, 0.5023], ["O", 0.6797, 0.3857, 0.8678], ["O", 0.8044, 0.072, 0.7743], ["Zn", 0.5438, 0.1929, 0.4693], ["Be", 0.5906, 0.2396, 0.6822], ["Be", 0.6312, 0.6883, 0.8145], ["O", 0.8153, 0.6, 0.7446], ["N", 0.5403, 0.0125, 0.8289], ["Be", 0.3613, 0.9239, 0.7484], ["Zn", 0.6193, 0.437, 0.6461], ["Be", 0.1144, 0.5997, 0.9465], ["Be", 0.0623, 0.8615, 0.4583], ["O", 0.2155, 0.373, 0.4997], ["O", 0.5629, 0.5467, 0.8971], ["O", 0.681, 0.5635, 0.8209]]}, "structure_after_r2scan": {"lattice_angstrom": [[11.361, 0.0, 0.0], [0.0, 11.361, 0.0], [0.0, 0.0, 35.396]], "sites_fractional": [["Ge", 0.9472, 0.9537, 0.3949], ["Ge", 0.2515, 0.263, 0.4029], ["Ge", 0.9875, 0.4586, 0.4027], ["Ge", 0.2376, 0.791, 0.4027], ["Ge", 0.4845, 0.9812, 0.4014], ["Ge", 0.7516, 0.2712, 0.4079], ["Ge", 0.4303, 0.495, 0.3981], ["Ge", 0.7826, 0.7956, 0.3999], ["Ge", 0.1196, 0.3624, 0.3584], ["Ge", 0.3765, 0.1308, 0.3638], ["Ge", 0.1151, 0.8883, 0.3566], ["Ge", 0.3446, 0.6464, 0.3605], ["Ge", 0.637, 0.3882, 0.3643], ["Ge", 0.8595, 0.1254, 0.3656], ["Ge", 0.6235, 0.8718, 0.3602], ["Ge", 0.8822, 0.6262, 0.3678], ["Ge", 0.9904, 0.2403, 0.3211], ["Ge", 0.2538, 0.0082, 0.3208], ["Ge", 0.0005, 0.7441, 0.3214], ["Ge", 0.2413, 0.4979, 0.3205], ["Ge", 0.5048, 0.2565, 0.3235], ["Ge", 0.7444, 0.0022, 0.3209], ["Ge", 0.4963, 0.7465, 0.3214], ["Ge", 0.7585, 0.5079, 0.3223], ["Ge", 0.125, 0.125, 0.2808], ["Ge", 0.375, 0.375, 0.2808], ["Ge", 0.125, 0.625, 0.2808], ["Ge", 0.375, 0.875, 0.2808], ["Ge", 0.625, 0.125, 0.2808], ["Ge", 0.875, 0.375, 0.2808], ["Ge", 0.625, 0.625, 0.2808], ["Ge", 0.875, 0.875, 0.2808], ["Ge", 0.0, 0.0, 0.2407], ["Ge", 0.25, 0.25, 0.2407], ["Ge", 0.0, 0.5, 0.2407], ["Ge", 0.25, 0.75, 0.2407], ["Ge", 0.5, 0.0, 0.2407], ["Ge", 0.75, 0.25, 0.2407], ["Ge", 0.5, 0.5, 0.2407], ["Ge", 0.75, 0.75, 0.2407], ["Ge", 0.125, 0.375, 0.2006], ["Ge", 0.375, 0.125, 0.2006], ["Ge", 0.125, 0.875, 0.2006], ["Ge", 0.375, 0.625, 0.2006], ["Ge", 0.625, 0.375, 0.2006], ["Ge", 0.875, 0.125, 0.2006], ["Ge", 0.625, 0.875, 0.2006], ["Ge", 0.875, 0.625, 0.2006], ["Ge", 0.0, 0.25, 0.1605], ["Ge", 0.25, 0.0, 0.1605], ["Ge", 0.0, 0.75, 0.1605], ["Ge", 0.25, 0.5, 0.1605], ["Ge", 0.5, 0.25, 0.1605], ["Ge", 0.75, 0.0, 0.1605], ["Ge", 0.5, 0.75, 0.1605], ["Ge", 0.75, 0.5, 0.1605], ["Ge", 0.125, 0.125, 0.1204], ["Ge", 0.375, 0.375, 0.1204], ["Ge", 0.125, 0.625, 0.1204], ["Ge", 0.375, 0.875, 0.1204], ["Ge", 0.625, 0.125, 0.1204], ["Ge", 0.875, 0.375, 0.1204], ["Ge", 0.625, 0.625, 0.1204], ["Ge", 0.875, 0.875, 0.1204], ["Ge", 0.0041, 0.9971, 0.0817], ["Ge", 0.2544, 0.2449, 0.0798], ["Ge", 0.0061, 0.4961, 0.0782], ["Ge", 0.2566, 0.7418, 0.08], ["Ge", 0.5066, 0.998, 0.0773], ["Ge", 0.7507, 0.246, 0.0799], ["Ge", 0.5015, 0.4983, 0.0816], ["Ge", 0.7547, 0.7454, 0.0793], ["Ge", 0.1371, 0.3712, 0.0375], ["Ge", 0.3842, 0.1306, 0.0367], ["Ge", 0.1229, 0.8626, 0.0434], ["Ge", 0.3854, 0.6197, 0.0385], ["Ge", 0.6144, 0.3656, 0.0418], ["Ge", 0.8831, 0.1238, 0.0414], ["Ge", 0.6379, 0.872, 0.0366], ["Ge", 0.8767, 0.6172, 0.0379], ["Ge", 0.0315, 0.2185, 0.0], ["Ge", 0.2404, 0.9979, 0.0059], ["Ge", 0.9836, 0.7671, 0.9995], ["Ge", 0.2942, 0.464, 0.9992], ["Ge", 0.4586, 0.2993, 0.9952], ["Ge", 0.7872, 0.9857, 0.9986], ["Ge", 0.5432, 0.7126, 0.9993], ["Ge", 0.7385, 0.4874, 0.0024], ["Zn", 0.8211, 0.3086, 0.4886], ["Zn", 0.2836, 0.4764, 0.4633], ["Zn", 0.2305, 0.7194, 0.8787], ["Zn", 0.9496, 0.9247, 0.524], ["Be", 0.8899, 0.0168, 0.7472], ["Be", 0.7937, 0.3335, 0.6719], ["Be", 0.9634, 0.8175, 0.7812], ["O", 0.9294, 0.8221, 0.5714], ["O", 0.988, 0.1664, 0.8429], ["Be", 0.9018, 0.5277, 0.5366], ["Zn", 0.1101, 0.8515, 0.7324], ["N", 0.5126, 0.8885, 0.566], ["N", 0.68, 0.2709, 0.4561], ["Zn", 0.599, 0.4266, 0.4585], ["Zn", 0.078, 0.1048, 0.4702], ["Zn", 0.1681, 0.4059, 0.7596], ["O", 0.4685, 0.7724, 0.9595], ["O", 0.0811, 0.4012, 0.573], ["N", 0.9573, 0.6793, 0.7936], ["Zn", 0.9958, 0.2981, 0.5418], ["Zn", 0.6681, 0.9895, 0.803], ["Zn", 0.9747, 0.642, 0.7374], ["Be", 0.24, 0.3236, 0.6952], ["N", 0.3261, 0.9087, 0.5033], ["Be", 0.4029, 0.9463, 0.5412], ["Zn", 0.091, 0.598, 0.8142], ["N", 0.5834, 0.5561, 0.6804], ["O", 0.6767, 0.1488, 0.8834], ["Be", 0.4424, 0.1284, 0.9363], ["Zn", 0.6678, 0.1143, 0.6278], ["O", 0.3104, 0.1491, 0.9264], ["O", 0.5054, 0.1066, 0.6404], ["O", 0.0103, 0.97, 0.4412], ["O", 0.0819, 0.7259, 0.6201], ["O", 0.7362, 0.0775, 0.961], ["Be", 0.9806, 0.3851, 0.6529], ["O", 0.181, 0.2634, 0.7295], ["Be", 0.0581, 0.8039, 0.5851], ["Zn", 0.2922, 0.7522, 0.5963], ["Zn", 0.4875, 0.8459, 0.7887], ["O", 0.1693, 0.8566, 0.5642], ["N", 0.2647, 0.5923, 0.501], ["Be", 0.2051, 0.8278, 0.8047], ["O", 0.8862, 0.5878, 0.578], ["O", 0.3404, 0.0548, 0.5631], ["Be", 0.849, 0.7137, 0.5647], ["Be", 0.6669, 0.5242, 0.8655], ["Zn", 0.166, 0.4888, 0.5334], ["N", 0.3503, 0.3833, 0.4228], ["Be", 0.2215, 0.0498, 0.9331], ["Zn", 0.4468, 0.4726, 0.5872], ["N", 0.3523, 0.3342, 0.5879], ["N", 0.5757, 0.1589, 0.7208], ["O", 0.5572, 0.2726, 0.798], ["Zn", 0.6595, 0.8952, 0.5443], ["O", 0.6992, 0.7259, 0.6197], ["Zn", 0.7453, 0.1598, 0.7289], ["O", 0.276, 0.9449, 0.9592], ["Zn", 0.7034, 0.5385, 0.9317], ["Zn", 0.4414, 0.4752, 0.7011], ["Be", 0.1993, 0.9364, 0.5265], ["O", 0.3988, 0.219, 0.4956], ["O", 0.6854, 0.2651, 0.6554], ["O", 0.8351, 0.2357, 0.5491], ["Zn", 0.9472, 0.5573, 0.8975], ["Zn", 0.0405, 0.0499, 0.8098], ["O", 0.8703, 0.3692, 0.4212], ["O", 0.897, 0.8693, 0.7448], ["Zn", 0.2126, 0.004, 0.5951], ["N", 0.6424, 0.6015, 0.9805], ["O", 0.8483, 0.0406, 0.701], ["Zn", 0.266, 0.3205, 0.8288], ["N", 0.4102, 0.6382, 0.5805], ["O", 0.0134, 0.5554, 0.5169], ["N", 0.7895, 0.595, 0.8867], ["Zn", 0.6503, 0.0136, 0.9166], ["Zn", 0.8137, 0.7732, 0.4909], ["O", 0.986, 0.2501, 0.954], ["Be", 0.926, 0.3744, 0.9417], ["O", 0.9778, 0.7883, 0.4878], ["Be", 0.278, 0.2537, 0.4799], ["Zn", 0.743, 0.7467, 0.8881], ["N", 0.1556, 0.7573, 0.4444], ["O", 0.3181, 0.8921, 0.6283], ["O", 0.2414, 0.519, 0.9552], ["O", 0.9295, 0.3477, 0.8917], ["Zn", 0.6592, 0.5512, 0.5364], ["Zn", 0.0305, 0.5637, 0.606], ["N", 0.0787, 0.8892, 0.7942], ["O", 0.5312, 0.3992, 0.7461], ["Zn", 0.4601, 0.9781, 0.6093], ["Zn", 0.203, 0.3736, 0.6122], ["O", 0.1197, 0.4229, 0.8123], ["Zn", 0.4702, 0.6749, 0.9144], ["O", 0.0923, 0.0128, 0.5158], ["O", 0.0752, 0.7143, 0.9644], ["O", 0.3677, 0.8087, 0.8986], ["O", 0.2448, 0.1608, 0.8035], ["Zn", 0.823, 0.5875, 0.8046], ["O", 0.0363, 0.4758, 0.732], ["Zn", 0.7607, 0.5541, 0.6179], ["Zn", 0.6133, 0.673, 0.4633], ["Zn", 0.3637, 0.2233, 0.5485], ["N", 0.2289, 0.9698, 0.7219], ["N", 0.2213, 0.6983, 0.8247], ["Be", 0.5568, 0.2592, 0.7519], ["N", 0.799, 0.0324, 0.6104], ["O", 0.8003, 0.451, 0.5218], ["O", 0.6673, 0.7958, 0.7938], ["Zn", 0.1581, 0.4333, 0.9129], ["Zn", 0.893, 0.4154, 0.7491], ["N", 0.0812, 0.7136, 0.7006], ["O", 0.3718, 0.4431, 0.8046], ["O", 0.2752, 0.454, 0.7062], ["O", 0.9097, 0.8368, 0.6638], ["Zn", 0.7361, 0.3492, 0.5688], ["N", 0.5857, 0.4873, 0.4041], ["Zn", 0.6719, 0.9588, 0.47], ["N", 0.8991, 0.8888, 0.9765], ["N", 0.183, 0.2149, 0.446], ["Zn", 0.3593, 0.6053, 0.8182], ["Be", 0.3927, 0.9414, 0.4651], ["Zn", 0.3642, 0.0542, 0.8109], ["O", 0.4747, 0.3277, 0.6704], ["O", 0.0032, 0.1028, 0.7551], ["O", 0.7415, 0.7137, 0.5375], ["O", 0.1923, 0.3013, 0.8837], ["O", 0.9886, 0.263, 0.4884], ["O", 0.8513, 0.4028, 0.8018], ["Zn", 0.8021, 0.0733, 0.5578], ["Be", 0.0224, 0.7609, 0.6615], ["Zn", 0.9838, 0.3292, 0.8301], ["N", 0.5188, 0.0132, 0.4518], ["O", 0.1249, 0.0942, 0.9881], ["Be", 0.4786, 0.3884, 0.7868], ["Zn", 0.2364, 0.9612, 0.6698], ["Zn", 0.417, 0.6031, 0.5257], ["O", 0.1196, 0.6046, 0.8989], ["Zn", 0.2726, 0.7557, 0.4899], ["Zn", 0.549, 0.7332, 0.5906], ["N", 0.632, 0.4633, 0.5878], ["Zn", 0.692, 0.3667, 0.8134], ["Zn", 0.5244, 0.3606, 0.901], ["N", 0.7116, 0.7932, 0.4473], ["N", 0.9883, 0.2431, 0.6626], ["O", 0.0764, 0.4617, 0.4446], ["O", 0.4849, 0.0016, 0.9327], ["N", 0.7813, 0.3973, 0.9598], ["Zn", 0.0036, 0.9695, 0.9453], ["Be", 0.4015, 0.8892, 0.94], ["Zn", 0.5441, 0.1655, 0.8477], ["O", 0.8529, 0.4371, 0.649], ["Be", 0.1163, 0.1835, 0.6508], ["O", 0.4861, 0.7176, 0.828], ["Zn", 0.5725, 0.9902, 0.7167], ["O", 0.3147, 0.8944, 0.7888], ["O", 0.7867, 0.3332, 0.717], ["O", 0.414, 0.2654, 0.869], ["O", 0.6512, 0.8709, 0.8875], ["N", 0.518, 0.2539, 0.9487], ["O", 0.4632, 0.881, 0.735], ["Zn", 0.6413, 0.7121, 0.6752], ["Zn", 0.1933, 0.107, 0.7522], ["Be", 0.3074, 0.2364, 0.8942], ["Zn", 0.7469, 0.7661, 0.7475], ["Zn", 0.3935, 0.2378, 0.6316], ["O", 0.0127, 0.4845, 0.9452], ["Zn", 0.1492, 0.5617, 0.6913], ["O", 0.0918, 0.4668, 0.6457], ["Zn", 0.9025, 0.101, 0.6488], ["Be", 0.0969, 0.3309, 0.4684], ["O", 0.3619, 0.8863, 0.4216], ["Zn", 0.8113, 0.8654, 0.6204], ["O", 0.2312, 0.2565, 0.6565], ["Be", 0.8384, 0.8984, 0.6972], ["O", 0.1221, 0.0559, 0.636], ["O", 0.1023, 0.0401, 0.9123], ["Zn", 0.6926, 0.2475, 0.957], ["Zn", 0.0119, 0.2113, 0.7151], ["Zn", 0.4909, 0.8763, 0.8648], ["Zn", 0.0786, 0.6264, 0.4738], ["Zn", 0.0459, 0.1954, 0.8943], ["Zn", 0.6748, 0.488, 0.7218], ["O", 0.697, 0.8524, 0.7005], ["N", 0.7773, 0.9679, 0.5135], ["Zn", 0.7897, 0.2659, 0.8824], ["N", 0.5507, 0.5535, 0.4921], ["O", 0.6679, 0.3831, 0.8674], ["O", 0.7816, 0.0571, 0.7735], ["Zn", 0.5361, 0.1794, 0.4673], ["Be", 0.5647, 0.2275, 0.6803], ["Be", 0.6102, 0.6879, 0.8145], ["O", 0.7925, 0.5947, 0.7433], ["N", 0.5154, 0.0018, 0.8267], ["Be", 0.336, 0.9131, 0.7448], ["Zn", 0.5922, 0.4257, 0.6426], ["Be", 0.1054, 0.5946, 0.9467], ["Be", 0.0496, 0.8468, 0.4569], ["O", 0.2044, 0.3541, 0.4984], ["O", 0.5494, 0.5418, 0.8973], ["O", 0.6623, 0.5642, 0.8211]]}, "definitions": "The barrier for holes is the channel's valence edge less the insulator's, and that for electrons is the insulator's conduction edge less the channel's. By our own rule, the glass's valence edge passes over one filled level for every 20 anions, which in oxides usually puts it 0.2 to 0.7 eV under the highest, and with nitrogen can put it further. Its conduction edge passes over up to as many empty levels that are spread over fewer than ten atoms.", "notes_on_the_results": {"why_null": "Most of this design's stacks have no gap, so charge can cross their interfaces and pin the line-up. The mean barriers are left null, as are those of each stack with no gap."}, "run_times": ["r²SCAN and HSE06 on the channel's crystal in our DFT code (8 atoms): 44 s on 16 vCPUs (Intel Xeon).", "melt, quench and vibrations of the glass with PET-MAD, 6 runs (155 atoms): 3,499 to 4,395 s each on 4 vCPUs (AMD EPYC, Intel Xeon).", "r²SCAN relaxation of the glass in our DFT code, 6 runs (155 atoms): 260 to 1,601 s each on 16 vCPUs (AMD EPYC, Intel Xeon).", "levels of the glass in our DFT code, once with HSE06 and twice with dielectric-dependent PBE0, 6 runs (155 atoms): 581 to 1,586 s each on 16 vCPUs (AMD EPYC, Intel Xeon).", "melt and quench of the insulator on the channel with PET-MAD, 10 runs (289 atoms): 755 to 1,729 s each on 16 vCPUs (AMD EPYC, Intel Xeon).", "r²SCAN relaxation of the stack in our DFT code, 10 runs (289 atoms): 362 to 996 s each on 16 vCPUs (AMD EPYC, Intel Xeon)."]}